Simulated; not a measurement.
{"material": "amorphous Sb₂₀Ge₁₄Se₆₆", "nominal_atomic_percent": {"Ge": 14.0, "Sb": 20.0, "Se": 66.0}, "how_its_cells_were_made": "A learned potential (a NEP) cooled 6 melts of about 100 atoms (starting temperature 1200 K) at 0.7 K/ps, under 0.3 GPa, and another, PET-MAD, annealed them. VASP, in r²SCAN+rVV10 without spin, then relaxed each glass's atoms and volume at 0 K. The melts were cooled under a load, which was chosen to bring six trial glasses near their measured densities. So fast a quench leaves more disorder than a real glass has, and the composition may really crystallise or unmix.", "cell": "Number 2 of 6. One cell's values scatter about the glass's.", "atoms_in_the_cell": {"Ge": 14, "Sb": 20, "Se": 66}, "structure": {"method": "A learned potential's quench, last relaxed in r²SCAN+rVV10 by our DFT code.", "cubic_cell_side_angstrom": 14.594, "positions_angstrom": {"Ge": [[5.61, 5.54, 0.55], [2.27, 14.38, 0.52], [2.02, 13.9, 9.74], [2.3, 7.27, 11.72], [13.25, 0.03, 0.77], [7.49, 9.35, 9.61], [8.17, 2.96, 0.27], [1.36, 5.43, 9.33], [3.99, 12.05, 7.43], [5.65, 0.26, 9.94], [13.72, 8.38, 5.35], [4.82, 2.31, 1.69], [10.33, 2.94, 3.32], [10.42, 1.6, 6.7]], "Sb": [[13.87, 8.74, 1.79], [11.67, 12.54, 8.3], [12.98, 6.74, 13.41], [6.04, 11.94, 3.16], [4.72, 3.41, 8.47], [10.95, 3.36, 12.17], [5.25, 8.79, 6.9], [4.38, 8.73, 13.92], [9.25, 10.66, 1.86], [12.7, 11.72, 4.89], [1.94, 3.24, 6.01], [0.69, 3.38, 0.32], [8.65, 14.36, 4.19], [10.11, 14.31, 14.07], [8.37, 12.51, 10.94], [8.58, 5.08, 5.15], [9.35, 6.55, 11.99], [7.87, 5.85, 8.49], [12.97, 4.82, 6.75], [14.19, 12.38, 11.46]], "Se": [[9.75, 3.83, 7.18], [1.61, 1.32, 13.48], [4.16, 3.78, 14.52], [3.36, 9.93, 8.28], [4.39, 10.98, 5.27], [14.0, 4.09, 12.83], [6.04, 5.01, 6.85], [10.79, 5.22, 3.68], [6.89, 2.1, 9.15], [0.39, 13.03, 1.11], [11.36, 13.42, 1.6], [8.91, 7.26, 6.58], [13.41, 10.95, 9.43], [10.98, 10.71, 6.53], [7.38, 12.15, 0.86], [0.53, 7.52, 10.15], [4.06, 1.84, 6.59], [6.67, 14.15, 12.0], [7.27, 10.33, 7.46], [14.23, 3.86, 8.93], [10.44, 2.53, 0.96], [2.97, 5.07, 11.07], [5.13, 3.6, 3.68], [6.69, 1.14, 0.8], [4.69, 7.17, 2.09], [14.43, 5.07, 4.49], [6.05, 14.22, 4.27], [13.66, 2.03, 1.95], [12.0, 8.65, 3.72], [13.73, 6.2, 1.24], [3.48, 1.03, 10.53], [0.16, 10.42, 5.81], [2.55, 5.51, 7.26], [14.48, 0.12, 10.26], [3.67, 11.53, 1.92], [13.17, 13.71, 6.54], [2.91, 4.33, 3.81], [6.68, 7.86, 3.19], [3.13, 0.82, 2.47], [7.71, 4.95, 1.46], [8.38, 8.19, 1.61], [11.85, 1.33, 8.62], [6.82, 10.5, 11.52], [3.78, 9.07, 11.4], [11.73, 1.5, 4.66], [8.12, 2.34, 3.99], [12.47, 0.42, 13.15], [9.99, 12.0, 12.9], [9.84, 8.93, 9.52], [2.06, 13.38, 7.41], [10.23, 1.44, 10.34], [11.05, 5.31, 10.44], [10.61, 5.89, 14.14], [0.93, 7.14, 4.46], [10.51, 8.87, 11.78], [5.94, 13.01, 8.43], [5.99, 7.51, 9.41], [12.45, 9.39, 14.4], [8.86, 14.42, 6.78], [8.25, 3.18, 12.52], [8.28, 11.01, 4.25], [2.19, 11.99, 11.09], [2.1, 7.43, 14.11], [3.84, 12.6, 14.46], [12.95, 7.32, 7.34], [5.84, 6.71, 13.12]]}}, "density": {"method": "The volume that VASP's r²SCAN+rVV10 gave after the learned potential's quench.", "known_error": "It was about 4% under the measured density in 32 chalcogenide glasses and films.", "g_per_cm3": 4.63}, "thermal_conductivity": {"method": "Calculated by the harmonic theory of Allen and Feldman, in r²SCAN+rVV10 without spin, by our plane-wave PAW DFT code. That relaxed the cell's atoms again at its volume, to 0.003 eV/Å, and found its force constants by perturbation theory, at 300 eV and Γ. They were interpolated to 4×4×4 wavevectors, with the long-ranged forces of the Born charges. A mode's diffusivity sums its couplings to the others by the heat flux, and we gave that sum's delta function a Gaussian's standard deviation of 0.37 meV, which is four spacings of the lower half of the modes. The modes have Bose–Einstein statistics, and the structure is frozen at every temperature. Anharmonicity, the long free paths of sound waves, any electrons' heat and a film's interfaces are left out.", "known_error": "It usually reads low, and it failed its check on changes. For about 35 chalcogenide glasses and films at room temperature, it gave a median of about 0.75 of the measured value, and 0.6 to 1.15 for eight in ten. Most bulk selenides read about 0.7, as did Ge₂Sb₂Te₅, the best-measured film, while one laboratory's films and two Te-rich glasses mostly read high. It followed the changes among bulk Ge–Ga–Se glasses, but among like tellurides it did worse than assuming none. Other temperatures are unchecked, and many such glasses soften or crystallise below 600 K.", "at_300_k_w_per_m_k": 0.131, "along_x_y_and_z_at_300_k_w_per_m_k": [0.134, 0.136, 0.121], "by_temperature_w_per_m_k": {"100 K": 0.118, "150 K": 0.125, "200 K": 0.128, "250 K": 0.13, "300 K": 0.131, "400 K": 0.131, "500 K": 0.132, "600 K": 0.132}}, "dielectric_response": {"method": "Perturbation theory in r²SCAN+rVV10 by our DFT code, on one shifted k-point, with the ions' part from the harmonic modes at Γ. One soft mode can dominate that part in a cell.", "known_error": "These weren't checked against measurements, and defect levels in a quenched cell's gap can inflate them. In 99 chalcogenide cells the electronic constant was a median 6% above that of a method in VASP, and the static one 9%. In this cell, the program warned that the k-points may be too few for this response.", "electronic_dielectric_constant": 8.23, "static_dielectric_constant": 14.1, "mean_born_charges_e": {"Ge": 2.53, "Sb": 2.66, "Se": -1.34}}, "run_times": ["r²SCAN+rVV10 relaxation, perturbation theory with a field and Allen–Feldman sums in our DFT code (100 atoms): 1,151 s on 16 vCPUs (AMD EPYC)."]}